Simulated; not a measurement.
{"formula": "NbMo2", "space_group": "I4/mmm", "property": "orbital make-up of the electronic states", "method": {"name": "r²SCAN, with Löwdin's projections of the states", "program": "our DFT code", "known_error": "In our tests on 61 crystals, our DFT code and VASP agreed within 0.05 eV on a centre and 1 point on a share nine times in ten, but another choice of orbitals often changes a share by 10 to 60% of itself, and typically moves a centre by 0.1 eV, or by 0.3 for an early metal's d and 0.7 for a metal's p."}, "notes": ["Our DFT code projects the states on free atoms' orbitals, made orthogonal by Löwdin's method, and our own script averages over energy, so counts and shares are approximate.", "A shell's centre is the mean energy of the middle 80% of its filled states, over all its element's atoms, and its marks are the means around their 10% and 90% points. Its count includes its share of the bonds, so a formally empty shell has one too.", "Energies are from the Fermi level, and states are counted down to −17 eV. A shell may have gaps between its marks, so its centre is a mean and needn't be a level. Weight in a distant band can pull a mark far out, and the centre too.", "Densities of states are of both spins, and are converged to about 5%, except beside narrow peaks and in dips. Those at the Fermi level are averaged over about 0.1 eV, so beside a steep edge they take in its tail.", "The rest of the states lies in shells that aren't named, such as most elements' outer s, or in no orbital, as between the atoms. Most metals' empty p shells aren't projected on, so their neighbours' counts and shares take in part of that weight."], "values": {"filled_shells": {"Nb 4d": {"electrons_per_atom": 4.1, "centre_eV": -2.38, "lower_mark_eV": -4.2, "upper_mark_eV": -0.8}, "Mo 4d": {"electrons_per_atom": 5.2, "centre_eV": -2.47, "lower_mark_eV": -4.2, "upper_mark_eV": -0.9}}, "states_at_the_fermi_level_per_eV_per_atom": 0.45, "mean_states_per_eV_per_atom_in_ranges_from_the_fermi_level": {"−1.5 to 0 eV": 1.03, "−0.3 to 0 eV": 0.43, "0 to 0.3 eV": 0.5, "0 to 1.5 eV": 0.67}, "shares_at_the_fermi_level_percent": {"Mo 4d": 52, "Nb 4d": 29, "the rest": 19}, "states_at_the_fermi_level_per_eV_per_atom_of_its_element": {"Nb 4d": 0.38, "Mo 4d": 0.35}}, "structure": {"cell": {"a": 3.193, "c": 9.633}, "sites": [["Nb", "2a", 0, 0, 0], ["Mo", "4e", 0, 0, 0.3293]], "relaxed_in": "r²SCAN", "starting_structure": "a calculated one from the Open Quantum Materials Database"}, "ground_state": {"method": "r²SCAN", "program": "our DFT code", "energy_above_hull_meV_per_atom": 0, "magnetic_order": "none"}, "notes_on_the_results": {"notes": ["Within 1.5 eV of the Fermi level the density of states, per eV and atom and averaged over about 0.1 eV, is highest (1.72) at −1.20 eV. It stays above half of that from −2.93 to −0.68 eV, which reaches beyond those 1.5 eV. Within 1.5 eV of the Fermi level it is lowest (0.42) at −0.10 eV."]}, "run_times": {"this_property": ["Our DFT code, r²SCAN single point with density of states (3 atoms, 12×12×12 k-mesh, 22×22×22 k-mesh for the density of states): 19 s on 4 vCPUs (AMD EPYC)."]}}